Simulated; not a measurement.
{"series": "Binding of C₂H₄NO₂⁻, to give Cd(II) with n × glycinate, at a net charge of +2 − n", "what_changes": "the number of ligands, n", "about": "These values are gathered from the members' own records, and the series may have further members that aren't given here. A pair of members is compared in the methods that have both. The methods disagree on it if two put it in opposite orders, each by more than any stated margin, and it's otherwise too close to tell if one is within that margin. Signs are counted likewise. A percentage is null where the mean size is within the margin. Agreement between methods doesn't show that they're right.", "quantities": [{"quantity": "log₁₀ K of binding, with 12 outer waters", "methods_and_checks": ["Single points in def2-TZVPD and SMD water, with any CCSD(T) in a local approximation (DLPNO) and near its basis limit, on B3LYP-D4's structures and vibrations of the lowest forms that a learned potential proposed, at 25 °C. Any CCSD(T) has ωB97M-V's outer waters. All methods share their arrangements, which scatter by about 6 kJ/mol a solute, so small differences between members may be chance. Against 553 binding constants that were measured, or follow from measured constants, ωB97M-V's values with 12 outer waters were 2.5 powers of ten off on average (50% of their mean size), with a mean error of +1.8. The other methods' average misses were: PBE0-D3(BJ) 3.3, r²SCAN-D4 2.9, CCSD(T) 2.5 (on 131). Between like-charged cases that differ only in the ion or the ligand, the 2741 changes were off by 67% of their measured mean size, and 92% of the 1754 of a power of ten or more had the right sign. Within one oxidation state, the 2708 changes were off by 67% of their measured mean size, and 92% of the 1736 of a power of ten or more had the right sign. The check of ωB97M-V, whose marks were 2 powers of ten, 50% and 85%, was missed."], "members": [{"member": "n = 1", "note": "[Cd(H₂O)₇]²⁺ + C₂H₄NO₂⁻ ⇌ [Cd(C₂H₄NO₂)(H₂O)₄]⁺ + 3 H₂O.", "ωB97M-V": 6.1, "PBE0-D3(BJ)": 9.8, "r²SCAN-D4": 6.5, "CCSD(T)": 8.1}, {"member": "n = 2", "note": "[Cd(C₂H₄NO₂)(H₂O)₄]⁺ + C₂H₄NO₂⁻ ⇌ [Cd(C₂H₄NO₂)₂(H₂O)₂] + 2 H₂O.", "ωB97M-V": 2.4, "PBE0-D3(BJ)": 2.4, "r²SCAN-D4": 1.1, "CCSD(T)": 3.2}], "agreement": {"margin": 0.5, "all methods": {"on_each_member's_sign": {"agree": 2, "disagree": 0}, "on_each_pair's_order": {"agree": 1, "disagree": 0}}, "PBE0-D3(BJ) against ωB97M-V": {"on_each_member's_sign": {"agree": 2, "disagree": 0}, "on_each_pair's_order": {"agree": 1, "disagree": 0}, "mean_difference": 1.85, "mean_absolute_difference_as_percent_of_the_mean_size": 43.5, "mean_absolute_difference_in_changes_between_members_as_percent_of_their_mean_size": 100.0}, "r²SCAN-D4 against ωB97M-V": {"on_each_member's_sign": {"agree": 2, "disagree": 0}, "on_each_pair's_order": {"agree": 1, "disagree": 0}, "mean_difference": -0.45, "mean_absolute_difference_as_percent_of_the_mean_size": 20.0, "mean_absolute_difference_in_changes_between_members_as_percent_of_their_mean_size": 45.9}, "CCSD(T) against ωB97M-V": {"on_each_member's_sign": {"agree": 2, "disagree": 0}, "on_each_pair's_order": {"agree": 1, "disagree": 0}, "mean_difference": 1.4, "mean_absolute_difference_as_percent_of_the_mean_size": 32.9, "mean_absolute_difference_in_changes_between_members_as_percent_of_their_mean_size": 32.4}}}, {"quantity": "log₁₀ K of binding, with no outer waters", "methods_and_checks": ["Single points in def2-TZVPD and SMD water, with any CCSD(T) in a local approximation (DLPNO) and near its basis limit, on B3LYP-D4's structures and vibrations of the lowest forms that a learned potential proposed, at 25 °C. Each species' form was chosen by ωB97M-V, allowing for outer waters, and so needn't be its lowest without them, or in another method. Against 553 binding constants that were measured, or follow from measured constants, ωB97M-V's values with no outer waters were 9.3 powers of ten off on average (185% of their mean size), with a mean error of +9.3. The other methods' average misses were: PBE0-D3(BJ) 10.0, r²SCAN-D4 10.1, LC-ωPBE-D3(BJ) 10.4, CCSD(T) 9.1 (on 188). Between like-charged cases that differ only in the ion or the ligand, the 2741 changes were off by 121% of their measured mean size, and 93% of the 1754 of a power of ten or more had the right sign. Within one oxidation state, the 2708 changes were off by 120% of their measured mean size, and 93% of the 1736 of a power of ten or more had the right sign. The check of ωB97M-V, whose marks were 2 powers of ten, 50% and 85%, was missed."], "members": [{"member": "n = 1", "note": "[Cd(H₂O)₇]²⁺ + C₂H₄NO₂⁻ ⇌ [Cd(C₂H₄NO₂)(H₂O)₄]⁺ + 3 H₂O.", "ωB97M-V": 12.6, "PBE0-D3(BJ)": 14.4, "r²SCAN-D4": 12.3, "LC-ωPBE-D3(BJ)": 15.1, "CCSD(T)": 14.6}, {"member": "n = 2", "note": "[Cd(C₂H₄NO₂)(H₂O)₄]⁺ + C₂H₄NO₂⁻ ⇌ [Cd(C₂H₄NO₂)₂(H₂O)₂] + 2 H₂O.", "ωB97M-V": 10.0, "PBE0-D3(BJ)": 10.5, "r²SCAN-D4": 10.1, "LC-ωPBE-D3(BJ)": 11.1, "CCSD(T)": 10.8}], "agreement": {"margin": 0.5, "all methods": {"on_each_member's_sign": {"agree": 2, "disagree": 0}, "on_each_pair's_order": {"agree": 1, "disagree": 0}}, "PBE0-D3(BJ) against ωB97M-V": {"on_each_member's_sign": {"agree": 2, "disagree": 0}, "on_each_pair's_order": {"agree": 1, "disagree": 0}, "mean_difference": 1.15, "mean_absolute_difference_as_percent_of_the_mean_size": 10.2, "mean_absolute_difference_in_changes_between_members_as_percent_of_their_mean_size": 50.0}, "r²SCAN-D4 against ωB97M-V": {"on_each_member's_sign": {"agree": 2, "disagree": 0}, "on_each_pair's_order": {"agree": 1, "disagree": 0}, "mean_difference": -0.1, "mean_absolute_difference_as_percent_of_the_mean_size": 1.8, "mean_absolute_difference_in_changes_between_members_as_percent_of_their_mean_size": 15.4}, "LC-ωPBE-D3(BJ) against ωB97M-V": {"on_each_member's_sign": {"agree": 2, "disagree": 0}, "on_each_pair's_order": {"agree": 1, "disagree": 0}, "mean_difference": 1.8, "mean_absolute_difference_as_percent_of_the_mean_size": 15.9, "mean_absolute_difference_in_changes_between_members_as_percent_of_their_mean_size": 53.8}, "CCSD(T) against ωB97M-V": {"on_each_member's_sign": {"agree": 2, "disagree": 0}, "on_each_pair's_order": {"agree": 1, "disagree": 0}, "mean_difference": 1.4, "mean_absolute_difference_as_percent_of_the_mean_size": 12.4, "mean_absolute_difference_in_changes_between_members_as_percent_of_their_mean_size": 46.2}}}, {"quantity": "the product's shortest bond from the centre to that ligand, in Å", "methods_and_checks": ["B3LYP-D4 in C-PCM water, with no outer waters. Each species' form was chosen by ωB97M-V, allowing for outer waters, and so needn't be its lowest without them, or in another method."], "members": [{"member": "n = 1", "note": "In [Cd(C₂H₄NO₂)(H₂O)₄]⁺.", "B3LYP-D4": 2.298}, {"member": "n = 2", "note": "In [Cd(C₂H₄NO₂)₂(H₂O)₂].", "B3LYP-D4": 2.306}]}]}